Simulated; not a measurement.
{"formula": "KTlGe2O6", "space_group": "C2/c", "property": "orbital make-up of the electronic states", "method": {"name": "r²SCAN, with Löwdin's projections of the states", "program": "our DFT code", "known_error": "In our tests on 61 crystals, our DFT code and VASP agreed within 0.05 eV on a centre and 1 point on a share nine times in ten, but another choice of orbitals often changes a share by 10 to 60% of itself, and typically moves a centre by 0.1 eV, or by 0.3 for an early metal's d and 0.7 for a metal's p."}, "notes": ["Our DFT code projects the states on free atoms' orbitals, made orthogonal by Löwdin's method, and our own script averages over energy, so counts and shares are approximate.", "A shell's centre is the mean energy of the middle 80% of its filled states, over all its element's atoms, and its marks are the means around their 10% and 90% points. Its count includes its share of the bonds, so a formally empty shell has one too.", "What a shell has below the lowest energy that is counted, as in the 2s bands of N, O and F, is left out, so its count can be short.", "Energies are from the valence-band top, and states are counted down to −12 eV, or −17 for K 3p, Tl 6s and Ge 4s. A shell may have gaps between its marks, so its centre is a mean and needn't be a level. Weight in a distant band can pull a mark far out, and the centre too.", "The shares of the highest filled and the lowest empty state are means over any states that are degenerate with them. Those within 0.3 eV can differ, since a flatter band nearby can outweigh that state.", "The rest of the states lies in shells that aren't named, such as most elements' outer s, or in no orbital, as between the atoms. Most metals' empty p shells aren't projected on, so their neighbours' counts and shares take in part of that weight.", "These states are calculated without spin–orbit coupling, which would split Tl 6p.", "The remaining notes are on the crystal's structure and ground state.", "The gap in r²SCAN is typically 20 to 30% too narrow, by our tests."], "values": {"filled_shells": {"K 3p": {"electrons_per_atom": 6.0, "centre_eV": -10.71, "lower_mark_eV": -10.8, "upper_mark_eV": -10.6}, "Tl 6s": {"electrons_per_atom": 0.7, "centre_eV": -5.31, "lower_mark_eV": -6.9, "upper_mark_eV": -2.8}, "Tl 6p": {"electrons_per_atom": 0.7, "centre_eV": -2.99, "lower_mark_eV": -5.7, "upper_mark_eV": -1.2}, "Ge 4s": {"electrons_per_atom": 0.5, "centre_eV": -6.97, "lower_mark_eV": -8.9, "upper_mark_eV": -4.1}, "Ge 4p": {"electrons_per_atom": 1.0, "centre_eV": -3.79, "lower_mark_eV": -6.5, "upper_mark_eV": -1.6}, "O 2p": {"electrons_per_atom": 5.0, "centre_eV": -2.04, "lower_mark_eV": -5.8, "upper_mark_eV": -0.3}}, "shares_within_0.3_eV_of_the_valence_band_top_percent": {"O 2p": 95, "Ge 4p": 1, "the rest": 4}, "shares_within_0.3_eV_of_the_conduction_band_bottom_percent": {"Tl 6s": 32, "O 2p": 22, "Ge 4s": 9, "Ge 4p": 2, "Tl 6p": 1, "the rest": 34}, "shares_of_the_highest_filled_state_percent": {"O 2p": 95, "Ge 4p": 1, "the rest": 4}, "shares_of_the_lowest_empty_state_percent": {"Tl 6s": 32, "O 2p": 19, "Ge 4s": 10, "Ge 4p": 2, "the rest": 38}}, "structure": {"cell": {"a": 10.558, "b": 9.685, "c": 5.648, "beta": 104.58}, "sites": [["K", "4e", 0, 0.1867, 0.25], ["Tl", "4e", 0, 0.6106, 0.25], ["Ge", "8f", 0.2159, 0.087, 0.7832], ["O", "8f", 0.113, 0.4257, 0.1415], ["O", "8f", 0.1507, 0.0177, 0.0188], ["O", "8f", 0.1572, 0.2513, 0.7055]], "relaxed_in": "r²SCAN", "starting_structure": "a calculated one from the Open Quantum Materials Database"}, "ground_state": {"method": "r²SCAN", "program": "our DFT code", "energy_above_hull_meV_per_atom": 22, "magnetic_order": "none"}, "notes_on_the_results": {"notes": ["The highest energy at which K 3p holds most of the states is −10.64 eV, and the next band begins 0.65 eV above that."]}, "run_times": {"this_property": ["Our DFT code, r²SCAN single point with density of states (20 atoms, 80 k-points, 640-point k-mesh for the density of states): 61 s on 16 vCPUs (Intel Xeon)."]}}